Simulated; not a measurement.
{"formula": "Sr2Al6O11", "space_group": "Pnnm", "property": "Seebeck coefficient against doping and temperature", "of": {"carriers": "electrons"}, "method": {"name": "Boltzmann equation at a constant relaxation time, on HSE06's bands with spin–orbit coupling, as our own script fitted them to its levels and r²SCAN's", "program": "The DFT code and BoltzTraP2 26.3.1", "known_error": "In our only tests with gaps over 1 eV in r²SCAN, on three oxides and TiCoSb, whose gaps reach 2.2 eV, it fell short of all 14 measured coefficients, typically by a third. Our checks add no k-points between the lines that a note describes, so a value can occasionally be off by several times what they show, above all where many bands cross near an edge, as in a supercell."}, "notes": ["Each mass is that of one parabolic band with as many electrons and the same conductivity or Seebeck coefficient.", "The values without an axis are for grains of all orientations side by side.", "While one sign of carrier conducts, the coefficient depends on how the relaxation time changes with energy, and not on its length. The second set of values has scattering in proportion to the density of states, which in doped crystals missed measurements by more, nearly always falling short, and sometimes had the wrong sign.", "The highest power factor is sought among the dopings of 10¹⁷ to 10²¹ per cm³ that give the coefficient the carriers' own sign, and leave the Fermi level within 0.5 eV of the gap.", "Doping only moves the Fermi level in the static crystal's bands, which is crude at 10²¹ per cm³. Phonon drag and polarons are left out, and whether the crystal can be so doped or so heated isn't calculated.", "The remaining notes are on the crystal's structure and ground state.", "The gap in r²SCAN is typically 20 to 30% too narrow, by our tests."], "values": {"net_doping_per_cm3": [1e+18, 1e+19, 1e+20, 1e+21], "seebeck_coefficient_microvolt_per_K": {"300 K": [-387, -198, -60, null], "600 K": [-476, -281, -110, null], "900 K": [-528, -331, -148, null]}, "seebeck_coefficient_with_scattering_by_density_of_states_microvolt_per_K": {"300 K": [-342, -158, -36, null], "600 K": [-428, -235, -72, null], "900 K": [-478, -282, -104, null]}, "seebeck_coefficient_by_axis_microvolt_per_K": {"a": {"300 K": [-387, -198, -61, null], "600 K": [-478, -283, -114, null], "900 K": [-533, -336, -156, null]}, "b": {"300 K": [-386, -197, null, null], "600 K": [null, null, null, null], "900 K": [null, null, null, null]}, "c": {"300 K": [-387, -198, -61, null], "600 K": [-478, -283, -114, null], "900 K": [-533, -336, -156, null]}}, "conductivity_over_relaxation_time_1e18_per_ohm_m_s": {"300 K": [0.064, 0.63, 6.1, null], "600 K": [0.062, 0.62, 5.9, null], "900 K": [0.059, 0.59, 5.6, null]}, "conductivity_over_relaxation_time_by_axis_1e18_per_ohm_m_s": {"a": {"300 K": [0.065, 0.65, 6.2, null], "600 K": [0.064, 0.63, 6.1, null], "900 K": [0.062, 0.62, 6.0, null]}, "b": {"300 K": [0.061, 0.61, null, null], "600 K": [null, null, null, null], "900 K": [null, null, null, null]}, "c": {"300 K": [0.065, 0.65, 6.3, null], "600 K": [0.064, 0.64, 6.2, null], "900 K": [0.062, 0.62, 6.0, null]}}, "fermi_level_above_the_conduction_band_bottom_eV": {"300 K": [-0.05, 0.02, 0.17, null], "600 K": [-0.16, -0.03, 0.16, null], "900 K": [-0.28, -0.1, 0.13, null]}, "conductivity_mass_in_electron_masses": {"300 K": [0.44, 0.44, 0.47, null], "600 K": [0.45, 0.46, 0.48, null], "900 K": [0.47, 0.48, 0.5, null]}, "seebeck_mass_in_electron_masses": {"300 K": [0.44, 0.44, 0.44, null], "600 K": [0.44, 0.44, 0.44, null], "900 K": [0.43, 0.43, 0.43, null]}, "highest_power_factor_over_relaxation_time_1e10_W_per_m_K2_s": {"300 K": 2.8, "600 K": 7.4, "900 K": 12}, "doping_at_that_power_factor_per_cm3": {"300 K": 3e+19, "600 K": 6e+19, "900 K": 1e+20}, "seebeck_coefficient_at_that_power_factor_microvolt_per_K": {"300 K": -132, "600 K": -140, "900 K": -148}, "gap_of_these_bands_eV": 5.93}, "structure": {"cell": {"a": 4.883, "b": 21.936, "c": 8.404}, "sites": [["Sr", "4g", 0.0392, 0.1545, 0], ["Sr", "4g", 0.3818, 0.6386, 0], ["Al", "2a", 0, 0, 0], ["Al", "2c", 0, 0.5, 0], ["Al", "4e", 0, 0, 0.3331], ["Al", "8h", 0.0085, 0.4256, 0.321], ["Al", "8h", 0.1191, 0.286, 0.2054], ["O", "4g", 0.062, 0.2966, 0], ["O", "4g", 0.3294, 0.4551, 0], ["O", "4g", 0.3267, 0.0558, 0], ["O", "8h", 0.0033, 0.6537, 0.3187], ["O", "8h", 0.0246, 0.7843, 0.2629], ["O", "8h", 0.1504, 0.9513, 0.163], ["O", "8h", 0.1773, 0.5482, 0.1583]], "relaxed_in": "r²SCAN", "starting_structure": "a measured one from the Crystallography Open Database"}, "ground_state": {"method": "r²SCAN", "program": "dft", "energy_above_hull_meV_per_atom": 0, "magnetic_order": "none"}, "notes_on_the_results": {"notes": ["The bands are r²SCAN's, corrected by a fit to HSE06's own levels at 34 k-points. Near the edges the fit misses a point that is left out of it by about 1 meV, on average.", "The bands have a gap of 5.93 eV, against a gap of 4.93 eV in r²SCAN with spin–orbit coupling.", "The sums count the calculated bands' states within 1.2 eV of the band edges, with BoltzTraP2's limit on the Fermi function's argument (fd._FD_XMAX) set to 60. For the second set, our script finds the mean squared velocity at each energy in bins of 0.005 meV, on up to eight randomly shifted k-meshes.", "BoltzTraP2 interpolated the bands from 378 k-points that symmetry leaves distinct, and misses further points near the edges by about 1 meV. The crystal's lattice planes lie up to 21.9 Å apart, so each k-point near a band edge was put on a line of 16 across the zone, at right angles to those planes. As a check, the sums were repeated with lines of half as many, and with a Fourier series that is smoother from one line to the next, each time with other random shifts. That changes the given tables of Seebeck coefficients and conductivities by 3% or less, with a coefficient's size taken as at least 86 μV/K and at most 500. Any that it changes by over 5%, or doesn't give, is null, as is an axis's coefficient wherever its conductivity is. So is any mass or power factor that rests on one, or itself changes by over 10%, or whose best doping isn't settled.", "A Seebeck coefficient is also null where the Fermi level would lie over 0.5 eV beyond the gap, which wasn't calculated."]}, "run_times": {"this_property": ["r²SCAN+SOC single point with band energies, 5 runs (76 atoms, 12 k-points): from 51 s (bands at 4 k-points) to 2.7 min (bands at 38 k-points) on 16 vCPUs (AMD EPYC), summing to 9.8 min.", "Gaussian-process model of a hybrid's correction to the bands, 3 runs: 1 to 2 s each on 4 vCPUs (Intel Xeon), summing to 4 s.", "HSE06+SOC single point with band energies, 5 runs (76 atoms, 6 k-points, bands at 6 k-points, light settings): 6.2 to 7.8 min each on 32 vCPUs (Intel Xeon), summing to 35 min.", "r²SCAN+SOC single point with band energies, 8 runs (76 atoms, 12 k-points): from 4.2 min to 12 min (both of those: bands at 38 k-points) on 16 vCPUs (Intel Xeon), summing to 60 min.", "BoltzTraP2, band interpolation and Boltzmann transport, 3 runs (76 atoms, 39 bands): from 29 s (210 irreducible k-points) to 75 s (378 irreducible k-points) on 4 vCPUs (AMD EPYC), summing to 2.7 min.", "Together these used 37 vCPU-hours."]}}